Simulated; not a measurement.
{"formula": "Sc3NbNi8", "space_group": "R3m", "property": "Bader charges", "method": {"name": "r²SCAN, with Bader's analysis of the density", "program": "our DFT code", "known_error": "In our tests on over 100 crystals, our DFT code's and VASP's mean charges of an element differed by 0.01 e in the median, and by about 0.3 e at most, in perchlorates, where our DFT code's match a calculation with all the electrons."}, "notes": ["Sites are numbered by element in the order of the structure's list, and are given only where an element's atoms differ by 0.05 e or more.", "A Bader charge is not an oxidation state: in a salt it's usually smaller, and in an alloy it also counts how the atoms share the space.", "Our own script averages the atoms' charges, and gives any maximum of the density on a bond between two like atoms of a non-metal or metalloid to those atoms.", "Electrons between the atoms, as in an electride, count as an atom's unless the density has a maximum there."], "structure": {"cell": {"a": 4.817, "c": 23.665}, "sites": [["Sc", "3a", 0, 0, 0], ["Sc", "3a", 0, 0, 0.1257], ["Sc", "3a", 0, 0, 0.4984], ["Nb", "3a", 0, 0, 0.6221], ["Ni", "3a", 0, 0, 0.3126], ["Ni", "3a", 0, 0, 0.812], ["Ni", "9b", 0.1654, 0.8346, 0.8973], ["Ni", "9b", 0.1677, 0.8323, 0.3941]], "relaxed_in": "r²SCAN", "starting_structure": "a calculated one from the Alexandria database"}, "values": {"mean_charges_e": {"Sc": 1.51, "Nb": 0.95, "Ni": -0.68}, "charges_of_unlike_sites_e": {"Ni1": -0.61, "Ni2": -0.79, "Ni3": -0.67, "Ni4": -0.69}, "mean_basin_volumes_Å3": {"Sc": 10.5, "Nb": 15.3, "Ni": 14.0}}, "ground_state": {"method": "r²SCAN", "program": "our DFT code", "energy_above_hull_meV_per_atom": 46, "magnetic_order": "none"}, "run_times": {"this_property": ["Our DFT code, r²SCAN single point with Bader charges (12 atoms, 500 k-points): 1.7 min on 4 vCPUs (Intel Xeon)."]}}